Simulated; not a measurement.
{"formula": "Ce2Sm2C2I2Br3", "space_group": "C2/m", "property": "relaxed structure and formation energy", "method": {"name": "r²SCAN+rVV10", "program": "our DFT code", "known_error": "On compounds with a large volume per atom in our tests, it missed measured formation enthalpies by 0.06 eV per atom and volumes by 1.7% on average. Its competing phases and elements may have used any of our builds. Put on one zero, their energies agreed within 0.13 meV per atom in nine of ten, but about one magnetic run in fifty ended in another state."}, "notes": ["A learned potential took the relaxation's first steps, and DFT finished it. No distortion of lower symmetry was looked for, except any that an order of spins or orbitals brings, so the crystal may be unstable against one.", "The values with spin–orbit coupling rest on a further run, with no atom moved and the spins started along c. All the others leave it out. The coupling's change in the states at the Fermi level is from a coarse mesh of k-points, which in our tests left it up to 0.06 per eV per atom off.", "The hull is built from a list of measured and predicted phases of these elements, in the same method. Most of those were relaxed by a learned potential and then loosely by DFT, which in a few left the potential's cell as it was.", "The states at the Fermi level are averaged over about 0.1 eV.", "A label such as Br1 counts that element's sites, in the structure's order.", "Our list of phases has no other structure of this formula, so none was compared.", "Sm is calculated as trivalent, with its 4f electrons held in the core, so their moment and levels are left out. Its PAW file is pslibrary's, regenerated with an added f projector that was set by agreement with VASP.", "Its values with spin–orbit coupling are our DFT code's without it, plus the changes that VASP finds in r²SCAN, since our DFT code can't add it with our PAW files that hold 4f electrons in the core.", "r²SCAN+rVV10 can give a metal moments that are too large, or that the real one lacks, and can choose the wrong order.", "The moment on Ce is the spin alone, without the orbital moment, which opposes the spin and is usually larger."], "caution": "Some of these results are doubtful; see the notes after them.", "values": {"formation_energy_eV_per_atom": -1.499, "energy_above_hull_meV_per_atom": 0, "band_gap_eV": 0.0, "states_at_fermi_level_per_eV_per_atom": 0.18, "unenhanced_sommerfeld_coefficient_mJ_per_K2_per_mol_of_atoms": 0.43, "density_g_per_cm3": 5.85, "volume_Å3_per_atom": 28.35, "magnetic_order_without_the_4f_moments_of_Sm": "ferromagnetic", "kind_of_order_is_decided_in_this_method": false, "net_moment_without_the_4f_moments_of_Sm_μB_per_formula_unit": 2.14, "formation_energy_with_spin_orbit_eV_per_atom": -1.49, "band_gap_with_spin_orbit_eV": 0.0, "states_at_fermi_level_with_spin_orbit_per_eV_per_atom": 0.15, "dimensions_of_bonding": 3, "is_polar": false, "nearest_neighbours_Å": {"C–C": 1.39, "Sm–C": 2.24, "Ce–C": 2.67, "Sm–Br": 2.91, "Ce–Br": 3.1, "Sm–I": 3.14}, "neighbours": {"Ce": "4 C (2 at 2.67 and 2 at 2.69 Å), 3 Br (1 at 3.10 and 2 at 3.16 Å), 1 Ce at 3.34 Å and 1 I at 3.35 Å", "Sm": "1 C at 2.24 Å, 2 Br at 2.91 Å and 3 I (2 at 3.14 and 1 at 3.37 Å) [SmCBr₂I₃ octahedron, uneven bonds, angles 78 to 98°]", "C": "1 C at 1.39 Å, 1 Sm at 2.24 Å and 4 Ce (2 at 2.67 and 2 at 2.69 Å)", "I": "3 Sm (2 at 3.14 and 1 at 3.37 Å) and 1 Ce at 3.35 Å", "Br1": "4 Ce at 3.16 Å", "Br2": "2 Sm at 2.91 Å and 1 Ce at 3.10 Å"}, "shortest_distances_of_other_pairs_Å": {"Ce–Sm": 3.87, "Sm–Sm": 3.95}, "lowest_mixture_of_other_formulas": [{"formula": "Sm7C3I10", "space_group": "P-1", "share_of_atoms": 0.364, "formation_energy_eV_per_atom": -1.385, "structure_is_by_analogy": true}, {"formula": "Ce4C2Br5", "space_group": "C2/m", "share_of_atoms": 0.35, "formation_energy_eV_per_atom": -1.594, "structure_is_by_analogy": true}, {"formula": "Ce3C2Br3", "space_group": "C222_1", "share_of_atoms": 0.145, "formation_energy_eV_per_atom": -1.427, "structure_is_from": "the Materials Project"}, {"formula": "Sm4C2Br5", "space_group": "C2/m", "share_of_atoms": 0.1, "formation_energy_eV_per_atom": -1.619, "structure_is_by_analogy": true}, {"formula": "Sm4C2Br3", "space_group": "Pnma", "share_of_atoms": 0.041, "formation_energy_eV_per_atom": -1.361, "structure_is_by_analogy": true}], "energy_above_that_mixture_meV_per_atom": -12}, "structure": {"cell": {"a": 19.577, "b": 3.954, "c": 8.275, "beta": 103.21}, "sites": [["Ce", "4i", 0.4978, 0, 0.2968], ["Sm", "4i", 0.1541, 0, 0.5885], ["C", "4i", 0.0366, 0, 0.5194], ["I", "4i", 0.3307, 0, 0.6965], ["Br", "2a", 0, 0, 0], ["Br", "4i", 0.3371, 0, 0.1497]], "relaxed_in": "r²SCAN+rVV10", "before_relaxation": {"source": "a calculated one from the Open Quantum Materials Database", "space_group": "C2/m", "cell": {"a": 20.161, "b": 4.023, "c": 8.43, "beta": 103.37}, "sites": [["Ce", "4i", 0.4996, 0, 0.2965], ["Sm", "4i", 0.1497, 0, 0.5951], ["C", "4i", 0.0357, 0, 0.5213], ["I", "4i", 0.3302, 0, 0.6796], ["Br", "2a", 0, 0, 0], ["Br", "4i", 0.341, 0, 0.1481]]}}, "notes_on_the_results": {"notes": ["Through its 4 C, 1 I and 3 Br, Ce shares faces with 3 Ce, edges with 3 Ce and 4 Sm, and corners with 2 Ce and 1 Sm. Through its 1 C, 3 I and 2 Br, Sm shares edges with 4 Ce and 4 Sm, and a corner with 1 Ce.", "The formation energy is relative to fcc Ce, rhombohedral Sm, graphite, solid I₂ and solid Br₂.", "Holding 4f in the core leaves false steps in formation energy from one lanthanide to the next. The energy above the hull mostly cancels these steps. r²SCAN leaves the 4f electron of trivalent Ce at the Fermi level, which can make an insulator a metal. A partly filled 4f shell has several states in r²SCAN, and a calculation can end in one that is up to 0.1 eV per atom above the lowest. A frozen 4f shell overstates the lanthanides' contraction. Sm is really divalent in salts such as its diiodide, but is held trivalent here. This crystal's salt-forming anions can't take three electrons from each Sm, so it may really hold Sm²⁺, with another gap, volume and energy, or lie above a mixture that does.", "The magnetic order is undecided, since the lowest states are too close to rank with confidence.", "Its electrons could fill whole bands, but these overlap the next by at least 0.84 eV."]}, "run_times": {"relaxation_and_ground_state": ["The learned potential PET-OMat, first guess at the structure, which DFT may not use (11 atoms): 12 s on 4 vCPUs (Intel Xeon).", "Our DFT code, r²SCAN+rVV10 single point (11 atoms, 36 k-points, spin-polarised): 4.0 min on 4 vCPUs (Intel Xeon).", "Our DFT code, r²SCAN+rVV10 single point, 13 runs (spin-polarised): from 40 s (11 atoms, 80 k-points, light settings) to 16 min (22 atoms, 240 k-points) on 16 vCPUs, summing to 40 min.", "Our DFT code, r²SCAN+rVV10 relaxation, 2 runs (spin-polarised): 5.5 min (11 atoms, 144 k-points, 7 steps) and 22 min (22 atoms, 80 k-points, 6 steps) on 16 vCPUs (Intel Xeon).", "Our DFT code, r²SCAN+rVV10 single point (11 atoms, 80 k-points, light settings): 23 s on 4 vCPUs (Intel Xeon).", "Our DFT code, r²SCAN+rVV10 single point, 10 runs (spin-polarised): from 34 s (22 atoms, 40 k-points, light settings) to 6.0 min (22 atoms, 240 k-points) on 16 vCPUs (Intel Xeon), summing to 21 min.", "Our DFT code, r²SCAN+rVV10 relaxation (22 atoms, 72 k-points, spin-polarised, 4 steps): 3.6 min on 16 vCPUs (Intel Xeon).", "Our DFT code, r²SCAN+rVV10 single point with band energies (11 atoms, 330 k-points, bands at 340 k-points, spin-polarised): 1.8 min on 16 vCPUs (Intel Xeon)."]}}